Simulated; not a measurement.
{"formula": "Fe3Sn", "space_group": "P6_3/mmc", "property": "Mössbauer parameters", "of": {"nucleus": "119Sn"}, "method": {"name": "r²SCAN", "program": "dft", "known_error": "In our tests its isomer shifts missed 27 measured ones by 0.12 mm/s on average, and its splittings were typically a quarter off, and too large for tin(II)."}, "notes": ["The parameters are for atoms at rest. The splitting has the sign of eQVzz, for the excited nucleus's tabulated quadrupole moment Q of −132 mb (Stone, IAEA, INDC(NDS)-0833, 2021).", "The hyperfine field rests on the calculated magnetic order, leaves out its orbital and dipolar parts, and isn't given as a value. At Sb in Pd₂MnSb it was 15% too large (Phys. Rev. C 13, OSTI 7362589).", "The isomer shift is against CaSnO₃ or SnO₂, from the density at the nucleus by a straight line that is fitted to measured shifts. How well it ranks similar crystals hasn't been tested.", "Spin–orbit coupling is left out, which can move the gradients at and beside Sn. In our tests it moved some heavy elements' by next to nothing, and Bi's in Bi₂Se₃ by over half.", "The gradients are those of the magnetic state, whose order, uneven filling of the orbitals or slight distortion can give a site a gradient or an asymmetry that the structure's symmetry forbids.", "The remaining notes are on the crystal's structure and ground state.", "r²SCAN puts the magnetic metals Cr, Fe and Co too low in energy beside many of their compounds, so one that has been made can seem unstable, most of all where that element is among its competing phases. r²SCAN puts grey tin, the reference for Sn, about 0.1 eV per atom too far below white tin, the metal (against the real difference in Mehl et al., arXiv:2010.07168). So a metal's formation energy can be about 0.1 eV too high for each Sn atom, as our fit to measured intermetallics also finds, with a wide scatter. That changes its energy above the hull only where elemental Sn is a competing phase.", "r²SCAN can give a metal moments that are too large, or that the real one lacks, and can choose the wrong order."], "structure": {"cell": {"a": 5.493, "c": 4.342}, "sites": [["Fe", "6h", 0.8495, 0.699, 0.25], ["Sn", "2c", "1/3", "2/3", 0.25]], "relaxed_in": "r²SCAN", "starting_structure": "a measured one from the Crystallography Open Database"}, "values": {"sites": {"Sn": {"isomer_shift_mm_per_s": 1.51, "quadrupole_splitting_mm_per_s": 0.0, "Vzz_1e21_V_per_m2": 0.03, "asymmetry": 0, "Vzz_axis": "along c", "contact_hyperfine_field_T": null}}}, "ground_state": {"method": "r²SCAN", "program": "dft", "energy_above_hull_meV_per_atom": 64, "magnetic_order": "ferromagnetic"}, "notes_on_the_results": {"notes": ["At Sn the calculation gives a contact hyperfine field of +19.3 T, counted as positive along the crystal's net spin moment.", "By Löwdin's projections, Sn's valence shell holds 1.51 s and 3.41 p electrons, of which the p orbital along the axis of Vzz holds 1.17 electrons, and the two across it 1.12 each on average. These counts move charge from anions to cations, so they compare only between sites with like neighbours, and to about 0.03 electron. So small an imbalance says little about the gradient. In a few test crystals an s electron was worth about +3.6 mm/s of shift, and a p electron −0.4."]}, "run_times": {"this_property": ["r²SCAN single point with electric field gradients, 2 runs (8 atoms, spin-polarised): 28 s (2,160 k-points) and 47 s (4,275 k-points) on 16 vCPUs (AMD EPYC).", "r²SCAN single point (8 atoms, 972 k-points, spin-polarised): 61 s on 4 vCPUs (AMD EPYC).", "Together these used 24 vCPU-minutes."]}}